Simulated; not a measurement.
{"formula": "La3TiO6", "space_group": "Cmc2_1", "property": "magnetic ground state among collinear orders", "method": {"name": "r²SCAN+U (U = 1.4 eV on Ti)", "program": "dft", "known_error": "On oxides and halides with a U in our tests, it told rightly whether a magnet has a net moment or is an antiferromagnet in 158 of 184, missed measured ordered moments by 0.3 μB on average, and gave an order to 10 of 11 that really have none."}, "notes": ["The moments are spins alone, and a site's is that within a sphere whose radius is about 0.4 of its atom's shortest bond.", "A U can give moments to a compound with one d electron that really has none, as it does the metal SrVO₃, and VO₂, whose ions really pair."], "caution": "Some of these results are doubtful; see the notes after them.", "structure": {"cell": {"a": 9.489, "b": 11.819, "c": 5.759}, "sites": [["La", "4a", 0, 0.1046, 0], ["La", "8b", 0.195, 0.3923, 0.0393], ["Ti", "4a", 0, 0.3086, 0.5741], ["O", "4a", 0, 0.282, 0.2445], ["O", "4a", 0, 0.4492, 0.749], ["O", "8b", 0.1575, 0.2431, 0.7413], ["O", "8b", 0.1586, 0.0117, 0.2724]], "relaxed_in": "r²SCAN+U (U = 1.4 eV on Ti)", "starting_structure": "a calculated one from the Alexandria database"}, "values": {"magnetic_order": "ferromagnetic", "kind_of_order_is_decided_in_this_method": false, "net_moment_μB_per_formula_unit": 1.0, "magnetisation_T": 0.072, "site_moments_μB": {"Ti": 0.62}, "list_of_orders": [{"order": "parallel spins", "energy_meV_per_magnetic_atom": 0}, {"order": "spins opposed in none of the Ti–Ti pairs at 5.36 Å and half at 5.72 Å", "energy_meV_per_magnetic_atom": 0.1}, {"order": "spins opposed in none of the Ti–Ti pairs at 5.36 Å and all at 5.72 Å", "energy_meV_per_magnetic_atom": 0.1}, {"order": "spins opposed in half of the Ti–Ti pairs at 5.36 Å and half at 5.72 Å", "energy_meV_per_magnetic_atom": 0.7}, {"order": "spins opposed in all of the Ti–Ti pairs at 5.36 Å and half at 5.72 Å", "energy_meV_per_magnetic_atom": 1.3}]}, "ground_state": {"method": "r²SCAN+U", "program": "dft", "energy_above_hull_meV_per_atom": 75}, "notes_on_the_results": {"notes": ["By their coarse meshes of k-points, the list's energies can be several meV off.", "The magnetic order is undecided, since the lowest states are too close to rank with confidence. One of them has opposed spins and no net moment, and the values are for another.", "This is the lowest state found from eight collinear starts. The list's distances and energies, per Ti, are from rougher runs with fewer k-points, on the structure relaxed from parallel spins. With the full k-points, and relaxed only where that promised a gain, the best other state lies 0.1 meV per Ti higher. The gap depends on the order: in r²SCAN+U and on the same k-points, another state, with opposed spins and no net moment, has a gap that is 0.07 eV wider. The list leaves out further states, from +1.4 up.", "The electrons with a U may settle in several states, and this is the lowest that a search found in this cell. A run that starts from free atoms' orbitals, with high parallel spins, ends instead in a metal. Before DFT's relaxation, which may have begun from a structure that a learned potential had relaxed, that lies 8 meV per atom above the lowest state that a search of the orbitals finds."]}}